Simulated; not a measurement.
{"formula": "Gd2O2ICl", "space_group": "P4mm", "property": "refractive index and optical absorption", "method": {"name": "r²SCAN+rVV10 by independent particles, moved to HSE06's gap, without excitons, local fields, phonons or spin–orbit coupling", "program": "dft", "known_error": "We have no test on magnets, and in our tests on 54 other crystals with direct gaps over 1.2 eV, it missed the refractive index measured below the gap by 3% on average."}, "notes": ["In a magnet one shift for all transitions is crude, and those within an ion's own shell, which colour many such crystals, are missing. Local fields would lower the index and the absorption most for light polarised perpendicular to its layers. In our tests on four layered semiconductors, that index less the one within the layers was 0.2 to 0.6 too high, so a large birefringence may be half the real one, and a small one many times too small or of the wrong sign. If p, d or f levels of I form a band edge, spin–orbit coupling mixes them, which can brighten a weak or forbidden transition, though not one that parity forbids. r²SCAN+rVV10 misplaces the f levels of Gd, so the transitions from or to them are unreliable.", "Spin–orbit coupling, which is left out, narrows the band gap by an estimated 0.25 eV, and may move the onsets by as much.", "The remaining notes are on the crystal's structure and ground state.", "The gap in r²SCAN+rVV10 is typically 20 to 30% too narrow, by our tests.", "With spin–orbit coupling a gap in r²SCAN+rVV10 is usually too narrow, so it needn't be nearer the real one than the gap without.", "r²SCAN+rVV10 can choose the wrong magnetic order, or give one to a crystal that really has none."], "caution": "The crystal's structure or ground state is in some doubt; see the notes after the results.", "structure": {"cell": {"a": 3.913, "c": 8.128}, "sites": [["Gd", "1a", 0, 0, 0], ["Gd", "1b", 0.5, 0.5, 0.2821], ["O", "2c", 0.5, 0, 0.1441], ["I", "1a", 0, 0, 0.5158], ["Cl", "1b", 0.5, 0.5, 0.8352]], "relaxed_in": "r²SCAN+rVV10", "starting_structure": "a calculated one, made by putting other elements into a structure from the Materials Project or the Crystallography Open Database and relaxing it with the learned potential PET-OMat"}, "values": {"refractive_index_at_long_wavelengths": 2.06, "electronic_permittivity": 4.25, "refractive_index_at_589_nm": 2.1, "refractive_index_at_589_nm_by_polarisation": {"across c": 2.13, "along c": 2.06}, "birefringence_at_long_wavelengths": 0.07, "birefringence_at_589_nm": 0.074, "abbe_number": 35, "onset_of_direct_absorption_at_1_per_μm_eV": 4.99, "onset_above_band_gap_eV": 0.35, "onset_of_direct_absorption_at_10_per_μm_eV": 5.68, "direct_absorption_at_589_nm_per_μm": 0, "efficiency_of_an_ideal_solar_cell_0.5_μm_thick_by_direct_absorption_percent": 0.0}, "ground_state": {"method": "r²SCAN+rVV10", "program": "dft", "energy_above_hull_meV_per_atom": 25, "magnetic_order": "ferrimagnetic", "kind_of_order_is_decided_in_this_method": false}, "notes_on_the_results": {"notes": ["Every transition is moved up by 1.18 eV, which makes the least direct gap 4.79 eV, as in HSE06. The band gap in HSE06 is 4.64 eV, and without a phonon or the flip of a spin nothing is absorbed between the two.", "The transition across r²SCAN+rVV10's least direct gap, at Γ, is forbidden or nearly so: its Kane energy 2|p|²/m is under 0.01 eV. The first transition at that point whose mean Kane energy is 1 eV or more lies 0.19 eV higher.", "The polarisations' onsets lie close together: their spread, from where one reaches 1 per μm to where all do, is 0.01 eV.", "Up to 12 eV, the mean ε₂, smoothed by 0.1 eV, has a peak of 7.2 at 9.1 eV.", "The onsets share the error of HSE06's gap. In our tests on crystals other than halides to which it gave 4 to 6 eV, HSE06 missed 14 measured band gaps by 0.4 eV on average, nearly always too narrow, and 28 edges of absorption by as much, either way.", "The remaining notes are on the crystal's structure and ground state.", "The crystal's relaxation moved far from the starting structure.", "The magnetic order is undecided, since the lowest states are too close to rank with confidence. Its opposed Gd moments are equal, as in an antiferromagnet, and it counts as ferrimagnetic only because no symmetry relates their sites."]}, "run_times": {"this_property": ["HSE06 single point with band energies, 2 runs (6 atoms, 75 k-points, spin-polarised): 11 s (bands at 1 k-point) and 26 s (bands at 7 k-points) on 16 vCPUs.", "r²SCAN+rVV10 single point with independent-particle optics (6 atoms, 392 k-points, 196-point k-mesh for the optics, 85 bands, k·p interpolation between the k-points, spin-polarised): 49 s on 4 vCPUs (AMD EPYC).", "r²SCAN+rVV10 single point with independent-particle optics (6 atoms, 392 k-points, 1 k-point for the optics, 38 empty bands, spin-polarised): 88 s on 4 vCPUs (AMD EPYC).", "Together these used 19 vCPU-minutes."]}}